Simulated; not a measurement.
{"formula": "W2NiPt8", "space_group": "C2/m", "property": "electric field gradients and quadrupole couplings", "method": {"name": "r²SCAN", "program": "our DFT code", "known_error": "These runs use our DFT code's usual PAW data, as the ground state did."}, "notes": ["The gradients are for atoms at rest. Vzz is the tensor's principal value of largest size. A coupling is the size of eQVzz/h, for the isotope's tabulated quadrupole moment Q (Stone, IAEA, INDC(NDS)-0833, 2021). A site's number counts its element's sites in the structure's order.", "Spin–orbit coupling is left out, which can move the gradients at and beside W and Pt. In our tests it moved some heavy elements' by next to nothing, and Bi's in Bi₂Se₃ by over half.", "The gradients are those of the magnetic state, whose order, uneven filling of the orbitals or slight distortion can give a site a gradient or an asymmetry that the structure's symmetry forbids. Where it makes a site's atoms differ, the largest is given. An NQR line leaves out the hyperfine field of that order, which would split it.", "The remaining notes are on the crystal's structure and ground state.", "r²SCAN can give a metal moments that are too large, or that the real one lacks, and can choose the wrong order."], "caution": "Some of these results are doubtful; see the notes after them.", "structure": {"cell": {"a": 14.068, "b": 3.907, "c": 6.197, "beta": 104.77}, "sites": [["W", "4i", 0.2739, 0, 0.3592], ["Ni", "2a", 0, 0, 0], ["Pt", "4i", 0.0955, 0, 0.4547], ["Pt", "4i", 0.1803, 0, 0.9168], ["Pt", "4i", 0.3594, 0, 0.8072], ["Pt", "4i", 0.4534, 0, 0.2664]], "relaxed_in": "r²SCAN", "starting_structure": "a calculated one from the Alexandria database"}, "values": {"sites": {"W": {"Vzz_1e21_V_per_m2": 4.18, "asymmetry": 0.01}, "Ni": {"Vzz_1e21_V_per_m2": 4.83, "asymmetry": 0.41, "isotope": "61Ni", "quadrupole_coupling_size_MHz": 18.9, "highest_NQR_line_MHz": 9.72}, "Pt1": {"Vzz_1e21_V_per_m2": 3.31, "asymmetry": 0.81, "Vzz_axis": "at 78° to its shortest bond (to Pt)"}, "Pt2": {"Vzz_1e21_V_per_m2": 3.02, "asymmetry": 0.22, "Vzz_axis": "along its bonds to Pt and W"}, "Pt3": {"Vzz_1e21_V_per_m2": 7.35, "asymmetry": 0.9, "Vzz_axis": "at 85° to its shortest bond (to Pt)"}, "Pt4": {"Vzz_1e21_V_per_m2": 4.58, "asymmetry": 0.2, "Vzz_axis": "at 31° to its shortest bond (to W)"}}}, "ground_state": {"method": "r²SCAN", "program": "our DFT code", "energy_above_hull_meV_per_atom": 63, "magnetic_order": "ferromagnetic"}, "notes_on_the_results": {"notes": ["By Löwdin's projections in our DFT code, Pt1's d orbitals hold 8.90 electrons, and dxy + dx²−y² − (dxz + dyz)/2 − dz² is +0.05, with z along the axis of Vzz; Pt3's d orbitals hold 8.91 electrons, and dxy + dx²−y² − (dxz + dyz)/2 − dz² is +0.04, with z along the axis of Vzz; Pt4's d orbitals hold 9.00 electrons, and dxy + dx²−y² − (dxz + dyz)/2 − dz² is +0.05, with z along the axis of Vzz. These counts move charge from anions to cations, so they compare only between sites with like neighbours, and to about 0.03 electron. A positive imbalance makes Vzz more positive, but uneven p orbitals, which aren't counted, often outweigh it.", "The gradient at Pt1, Pt2, Pt3 and Pt4 is what is left of large parts that cancel.", "The gradient at Ni is less sure than the known error says. In our repeats of gradients over 0.3 × 10²¹ V/m² that passed our other checks, our DFT code's and VASP's sizes differed by over a quarter at 17 of 48 sites of Ni, against 4% of the sites of most other elements.", "At W and Ni, a coarser mesh of k-points may change the gradient by up to a quarter, or by 0.04 × 10²¹ V/m² where it is small.", "We haven't compared a gradient at W, Pt1, Pt2, Pt3 and Pt4 with measurement, so the known error doesn't cover it.", "Where the asymmetry is near 1, Vzz's sign and axis say little."]}, "run_times": {"this_property": ["Our DFT code, r²SCAN single point with electric field gradients (11 atoms, 1,280 k-points, spin-polarised): 4.8 min on 16 vCPUs (Intel Xeon).", "Our DFT code, r²SCAN single point with electric field gradients on a coarser k-mesh as a check (11 atoms, 600 k-points, spin-polarised): 2.9 min on 16 vCPUs (Intel Xeon).", "Our DFT code, r²SCAN single point (11 atoms, 588 k-points, spin-polarised): 1.9 min on 16 vCPUs (AMD EPYC).", "Together these used 2.6 vCPU-hours."]}}